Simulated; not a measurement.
{"formula": "Ra3Fe2CmO9", "space_group": "P-3m1", "property": "relaxed structure and formation energy", "method": {"name": "r²SCAN+U (U = 2.5 eV on Fe)", "program": "dft", "known_error": "On oxides and halides with a U in our tests, it missed measured formation enthalpies by 0.03 eV per atom and volumes by 1% on average."}, "notes": ["DFT took every step of the relaxation. No distortion of lower symmetry was looked for, except any that an order of spins or orbitals brings, so the crystal may be unstable against one.", "The values with spin–orbit coupling rest on a further run, with no atom moved and the spins started along c. All the others leave it out. With Pa to Cm we haven't tested the coupling's effect on the formation energy against measurement, and it can differ much between functionals and between programs.", "The hull is built from a list of measured and predicted phases of these elements, in the same method. Most of those were relaxed by a learned potential and then loosely by DFT, which in a few left the potential's cell as it was.", "The energies of the metals with a U, and of O₂, F₂ and Cl₂, each have a shift that is fitted to measured formation enthalpies.", "The density takes Cm's mass number as 247.", "A label such as Ra1 counts that element's sites, in the structure's order.", "Our list of phases has no other structure of this formula, so none was compared.", "Nearly all the compounds of Cm and Ra from which the hull is built are copies of like elements' compounds, so a missing competing phase is likelier than usual.", "Radium and curium have no stable isotopes, so this crystal is radioactive.", "Its gap is called direct or indirect in the zone of the magnetic cell, which is twice as large as the crystal's primitive cell and folds its bands.", "In our tests on oxides, the gap in r²SCAN with a U missed measured ones by 0.5 eV on average, and was about as often too wide as too narrow.", "r²SCAN+U can choose the wrong magnetic order, or give one to a crystal that really has none."], "caution": "Some of these results are doubtful; see the notes after them.", "values": {"formation_energy_eV_per_atom": -2.413, "energy_above_hull_meV_per_atom": 35, "band_gap_eV": 0.46, "gap_is_direct": true, "least_direct_gap_eV": 0.46, "density_g_per_cm3": 9.12, "volume_Å3_per_atom": 14.33, "magnetic_order": "antiferromagnetic", "kind_of_order_is_decided_in_this_method": false, "net_moment_μB_per_formula_unit": 0.0, "formation_energy_with_spin_orbit_eV_per_atom": -2.445, "band_gap_with_spin_orbit_eV": 0.48, "dimensions_of_bonding": 3, "is_polar": false, "nearest_neighbours_Å": {"Fe–O": 2.0, "Cm–O": 2.12, "Ra–O": 2.89}, "neighbours": {"Ra1": "12 O at 2.93 Å [RaO₁₂ cuboctahedron]", "Ra2": "12 O (3 at 2.89, 6 at 2.93 and 3 at 3.01 Å) [RaO₁₂ cuboctahedron]", "Fe": "6 O (3 at 2.00 and 3 at 2.12 Å) [FeO₆ octahedron, angles 86 to 94°]", "Cm": "6 O at 2.12 Å [CmO₆ octahedron]", "O1": "2 Fe at 2.00 Å (180° apart) and 4 Ra (2 at 2.89 and 2 at 2.93 Å)", "O2": "1 Fe at 2.12 Å, 1 Cm at 2.12 Å and 4 Ra (3 at 2.93 and 1 at 3.01 Å)"}, "shortest_distances_of_other_pairs_Å": {"Ra–Fe": 3.4, "Ra–Cm": 3.61, "Fe–Fe": 3.99}, "lowest_mixture_of_other_formulas": [{"formula": "RaFeO3", "space_group": "R3m", "share_of_atoms": 0.667, "formation_energy_eV_per_atom": -2.126, "structure_is_by_analogy": true}, {"formula": "RaCmO3", "space_group": "Imma", "share_of_atoms": 0.333, "formation_energy_eV_per_atom": -3.092, "structure_is_by_analogy": true}], "energy_above_that_mixture_meV_per_atom": 35}, "structure": {"cell": {"a": 5.864, "c": 7.217}, "sites": [["Ra", "1a", 0, 0, 0], ["Ra", "2d", "1/3", "2/3", 0.3242], ["Fe", "2d", "1/3", "2/3", 0.8532], ["Cm", "1b", 0, 0, 0.5], ["O", "3e", 0.5, 0, 0], ["O", "6i", 0.1697, 0.8303, 0.6712]], "relaxed_in": "r²SCAN+U (U = 2.5 eV on Fe)", "before_relaxation": {"source": "a guess, made by putting other elements into another crystal's structure, with its cell estimated from like compounds, by learned potentials and a fit to DFT's volumes", "space_group": "P-3m1", "cell": {"a": 5.765, "c": 7.128}, "sites": [["Ra", "1a", 0, 0, 0], ["Ra", "2d", "1/3", "2/3", 0.3169], ["Fe", "2d", "1/3", "2/3", 0.8433], ["Cm", "1b", 0, 0, 0.5], ["O", "3e", 0.5, 0, 0], ["O", "6i", 0.1775, 0.8225, 0.6854]]}}, "notes_on_the_results": {"notes": ["Through its 12 O, Ra1 shares faces with 6 Ra, 6 Fe and 2 Cm, and corners with 12 Ra. Through its 12 O, Ra2 shares faces with 6 Ra, 5 Fe and 3 Cm, and corners with 12 Ra. Through its 6 O, Fe shares faces with 8 Ra, and corners with 3 Fe (Fe–O–Fe 180°) and 3 Cm. Through its 6 O, Cm shares faces with 8 Ra, and corners with 6 Fe.", "The formation energy is relative to bcc Ra, Fe's fitted energy, antiferromagnetic distorted double hcp Cm and O₂'s fitted energy.", "The relaxed crystal is itself among the listed phases, one built by analogy with a form of Ba₃CeFe₂O₉.", "The magnetic order is undecided, since a last start reached a state below the one that is given, and no other orders were tried there.", "Relaxed from bonds that are long and short in turn from ion to ion, which the starting structure's symmetry forbids, the crystal reaches a state with parallel spins that lies 14.5 meV per Fe or Cm atom below the state that is given. That shifts atoms by up to 0.38 Å, and the gain includes any tilts or other moves that come with it. So it would distort, and the values are the undistorted crystal's.", "Occupations of the d shells' natural orbitals, out of 1 for each spin, with U = 2.5 eV on Fe: Fe, majority 1.00 × 3, 0.96 × 2 and minority 0.28 × 2, 0.12 × 3.", "The electrons with a U may settle in several states, and this is the lowest that a search found in this cell.", "Spin–orbit coupling changes the gap by at most a third, and on average narrows the direct gaps by under a third of the least one, so the bands are taken not to be inverted by it. Its band edges weren't searched for again with spin–orbit coupling, so its gap with that may be too wide."]}, "run_times": {"relaxation_and_ground_state": ["r²SCAN+U single point, 15 runs (spin-polarised): from 39 s (15 atoms, 144 k-points, light settings) to 2.4 min (15 atoms, 4×4×4 k-mesh) on 4 vCPUs (Intel Xeon), summing to 23 min.", "r²SCAN+U single point, 27 runs (spin-polarised): from 25 s (30 atoms, 72 k-points, light settings) to 8.4 min (60 atoms, 96 k-points, light settings) on 16 vCPUs (Intel Xeon), summing to 47 min.", "r²SCAN+U search for the lowest filling of the orbitals, 4 runs (spin-polarised, light settings): from 37 s to 4.9 min (both of those: 30 atoms, 9 k-points) on 4 vCPUs (Intel Xeon), summing to 8.2 min.", "r²SCAN+U relaxation, 5 runs (spin-polarised): from 3.1 min (15 atoms, 243 k-points, 9 steps) to 24 min (30 atoms, 96 k-points, 17 steps) on 16 vCPUs (Intel Xeon), summing to 48 min.", "r²SCAN+U single point with band energies, 4 runs (30 atoms, spin-polarised): from 38 s (36 k-points, bands at 6 k-points) to 1.8 min (144 k-points, bands at 28 k-points) on 16 vCPUs (Intel Xeon), summing to 5.5 min.", "r²SCAN+U+SOC single point with band energies (30 atoms, 36 k-points, bands at 6 k-points): 6.0 min on 16 vCPUs (Intel Xeon).", "Together these used 31 vCPU-hours."]}}